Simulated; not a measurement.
{"material": "amorphous SiO₂/largely crystalline HfO₂ with an oxide layer of 50% Ca and 50% Zr", "family": "dipole layers between amorphous silica and largely crystalline hafnia", "design": {"dopant": "Zr", "codopant": "Ca", "share": 50}, "added_cations_1e14_per_cm2": {"Ca": 3.63, "Zr": 3.63}, "method": "Learned potentials made this structure. NEP89 quenched the two films, and PET-MAD relaxed them, and then, with every mass set to 25 u, melted the middle of the stack at 5000 K, held it at 3200 K for 4.5 ps, cooled it to 1400 K in 9 ps and then to 100 K, and relaxed it. r²SCAN at 500 eV (PAW, Γ point, dipole correction) then relaxed it for up to 12 steps, towards 0.12 eV/Å. Atoms tagged 0 stayed where the potentials put them, and those tagged 2 moved as one body. The undoped stacks' and crystalline oxides' values were calculated beforehand in the DFT code, with the same PAW files. A threshold shift is the vacuum step of a blank, which is the same stack with a layer of HfO₂, less this stack's.", "check_against_measurements": "This method missed its check: for six elements, differences between mean shifts were 0.32 V off, where 0.25 was allowed and predicting no change gives 0.44. That supports a large change's direction, and not its size. The other quantities are unchecked. No measured shift was compared for Ca. No measured shift was compared for Zr.", "limits": "There is no silicon channel, gate metal or fixed charge, and the layer was put at the interface by hand. The potentials have no explicit long-range electrostatics. PET-MAD's energies favour large dipoles more than r²SCAN's do, so it probably exaggerates differences between layers. The slab's free faces can set its gap. The melt's height is fixed by an assumed volume for each oxide, which the added thickness mostly repeats.", "note": "This is one small glass. Its step scatters from glass to glass by 0.6 to 1.2 V, depending on the layer, so only the mean of many is a prediction. A state's shares are as the DFT code divides it among the atoms, and another division would give other shares.", "zero_of_the_shifts": "The blank only adds HfO₂ to HfO₂, which should shift nothing, yet its vacuum step lies 0.26 ± 0.05 V from that of the stack with no layer, for an unknown cause. So the zero of these shifts is unsure by about that much, and those from the blank were mostly more negative than the measured ones.", "threshold_shift_of_all_cells_V": {"mean": -0.482, "standard_error": 0.075, "cells": 127, "mean_from_the_stack_with_no_layer": -0.213}, "r2SCAN": {"vacuum_step_hafnia_less_silica_eV": -1.21, "slab_gap_eV": 3.859, "highest_filled_state_shares": {"O": 0.95, "Si": 0.04, "Hf": 0.0, "Zr": 0.0, "Ca": 0.01}, "lowest_empty_state_shares": {"O": 0.37, "Si": 0.0, "Hf": 0.36, "Zr": 0.26, "Ca": 0.0}, "threshold_shift_V": -0.398, "largest_force_left_eV_per_angstrom": 0.09, "dopants": {"Ca": {"effective_coordination_number": 4.31, "oxygen_bond_angstrom": 2.311, "share_of_its_oxygens_on_Si": 0.75, "share_of_its_oxygens_on_Hf": 0.33}, "Zr": {"effective_coordination_number": 4.92, "oxygen_bond_angstrom": 2.067, "share_of_its_oxygens_on_Si": 0.33, "share_of_its_oxygens_on_Hf": 0.56}}, "Si_O_Si_bridges": 42, "oxygens_on_one_Si": 12, "O_O_bonds": 0}, "structure_from_the_learned_potentials": {"cell_angstrom": [10.5, 10.5, 29.0], "elements": "O O O Si O Si O Si O O O Si Si O Si O Si O O Si O O O Si Si O O O Si Si O Si O Si O Si O Si O Si O O Si O Si O O O O Si O O O O O O O O O O Si O Si O Si O O O O O Si O Hf Hf O Hf O O O O O O Hf O Hf Hf O Hf O Hf O O O O O Hf Hf Hf O O Hf O Hf O O O O Hf Hf O O O Hf O O O Hf O O Hf O O O Hf O O O O O O Hf O Hf O O O Hf O O Hf O O Hf O Zr O O O O O O Zr O Ca Zr O Zr O O Ca O O Ca Ca", "tags": "11101001101000111110100100000011100101010110010010110101001111001000111022211212212212111122111211121212112121212212112221222121211121221212122111111111111111111111", "positions_angstrom": [[2.724, 5.748, 10.024], [6.54, 1.266, 11.64], [4.623, 0.438, 9.975], [3.048, 6.274, 8.552], [5.144, 5.348, 9.761], [3.704, 4.766, 6.087], [3.866, 1.414, 7.597], [5.008, 1.587, 11.214], [9.324, 5.847, 14.039], [5.513, 8.206, 5.472], [4.396, 2.206, 17.96], [8.765, 9.824, 6.405], [5.03, 0.634, 8.414], [2.208, 0.648, 5.648], [9.676, 0.653, 13.848], [4.947, 7.513, 12.626], [5.542, 6.799, 9.127], [9.366, 5.757, 11.516], [8.52, 1.601, 9.938], [8.962, 6.721, 6.596], [3.608, 4.725, 12.125], [8.94, 5.704, 7.876], [10.147, 10.12, 5.56], [4.219, 7.694, 14.114], [7.987, 1.631, 8.391], [7.657, 6.452, 5.625], [0.04, 3.918, 9.033], [5.44, 9.821, 7.522], [5.764, 9.775, 5.915], [8.961, 4.293, 8.672], [6.944, 9.288, 17.969], [6.42, 7.162, 11.958], [0.964, 1.579, 8.975], [3.611, 1.467, 5.997], [2.461, 5.691, 5.484], [2.59, 5.266, 13.238], [8.666, 0.412, 7.594], [8.088, 1.762, 11.504], [1.766, 6.825, 7.73], [1.321, 0.063, 9.054], [6.324, 6.992, 7.669], [7.902, 4.497, 9.86], [3.796, 4.437, 10.474], [6.371, 1.542, 8.464], [6.106, 6.777, 6.064], [0.649, 2.696, 11.422], [8.414, 3.063, 7.742], [5.112, 5.533, 5.661], [1.826, 9.796, 10.283], [1.471, 6.856, 6.122], [6.268, 7.612, 10.372], [7.422, 8.041, 12.846], [4.819, 0.511, 5.32], [4.067, 0.992, 12.398], [8.879, 8.308, 7.001], [4.877, 3.096, 10.745], [3.632, 4.993, 7.707], [3.628, 3.132, 5.674], [3.15, 6.481, 14.184], [8.174, 3.287, 12.089], [10.236, 6.326, 12.753], [6.814, 5.594, 12.063], [1.202, 9.896, 6.067], [1.726, 8.403, 5.587], [8.069, 4.766, 11.438], [1.096, 9.805, 7.671], [4.09, 7.516, 8.75], [7.354, 10.024, 5.588], [8.951, 0.742, 12.397], [2.647, 3.343, 9.856], [1.061, 2.99, 9.931], [10.402, 6.494, 5.854], [4.09, 9.359, 23.246], [9.346, 9.354, 23.258], [5.236, 0.606, 23.68], [3.132, 9.253, 19.316], [6.887, 4.122, 20.005], [0.31, 2.354, 21.861], [9.643, 9.502, 17.977], [5.562, 5.858, 21.861], [5.232, 4.109, 23.675], [5.122, 7.803, 15.442], [4.086, 5.856, 23.245], [8.092, 2.354, 21.675], [5.664, 0.575, 18.21], [1.427, 0.606, 22.143], [4.158, 7.377, 18.885], [2.521, 3.402, 16.115], [1.511, 5.884, 18.167], [8.012, 5.9, 19.56], [0.313, 9.356, 21.863], [8.088, 5.858, 21.674], [1.63, 9.38, 17.948], [4.089, 4.481, 16.726], [6.96, 7.628, 20.056], [1.422, 7.605, 22.139], [5.521, 4.038, 18.076], [3.085, 2.292, 19.531], [4.183, 0.485, 19.727], [2.796, 0.611, 23.619], [0.356, 4.16, 18.404], [10.489, 7.601, 23.673], [2.928, 5.909, 19.576], [5.232, 7.607, 23.676], [1.783, 7.676, 19.995], [6.367, 0.926, 16.133], [8.05, 0.607, 23.636], [8.265, 9.295, 19.555], [4.087, 2.356, 23.248], [3.395, 9.079, 13.896], [2.835, 5.853, 21.656], [6.445, 5.905, 18.096], [1.424, 4.104, 22.141], [2.841, 9.367, 21.658], [9.488, 2.091, 17.798], [5.567, 9.359, 21.866], [8.268, 2.349, 19.626], [9.401, 4.018, 19.769], [2.793, 4.108, 23.614], [9.344, 2.352, 23.258], [0.307, 5.853, 21.858], [4.164, 4.231, 19.537], [8.047, 7.607, 23.631], [6.678, 4.107, 22.157], [10.489, 4.103, 23.676], [4.438, 9.525, 17.63], [2.84, 2.354, 21.657], [9.466, 0.624, 19.91], [2.793, 7.608, 23.608], [6.91, 0.57, 19.937], [0.323, 0.576, 18.447], [7.748, 7.067, 15.98], [9.342, 5.852, 23.257], [9.43, 7.576, 19.614], [8.046, 4.106, 23.631], [8.096, 9.364, 21.675], [0.269, 7.685, 18.063], [10.494, 0.603, 23.678], [1.691, 4.057, 20.014], [6.682, 0.608, 22.16], [2.24, 4.052, 14.229], [5.566, 2.356, 21.867], [6.677, 7.607, 22.158], [6.908, 2.425, 18.116], [8.601, 8.022, 14.457], [10.302, 7.904, 13.13], [1.656, 2.446, 17.972], [1.681, 0.659, 19.949], [7.685, 4.012, 16.113], [2.977, 1.745, 15.305], [10.441, 7.468, 16.088], [5.757, 7.775, 17.395], [1.224, 5.791, 12.574], [3.601, 9.318, 11.455], [9.135, 5.407, 15.989], [9.407, 5.739, 17.982], [8.012, 2.084, 16.232], [9.253, 1.964, 14.703], [0.749, 0.39, 13.754], [2.042, 2.055, 13.003], [0.393, 4.204, 16.35], [9.064, 9.914, 14.755], [1.213, 8.899, 14.661], [4.594, 0.43, 14.74]]}, "structure_after_r2SCAN": {"cell_angstrom": [10.5, 10.5, 29.0], "elements": "O O O Si O Si O Si O O O Si Si O Si O Si O O Si O O O Si Si O O O Si Si O Si O Si O Si O Si O Si O O Si O Si O O O O Si O O O O O O O O O O Si O Si O Si O O O O O Si O Hf Hf O Hf O O O O O O Hf O Hf Hf O Hf O Hf O O O O O Hf Hf Hf O O Hf O Hf O O O O Hf Hf O O O Hf O O O Hf O O Hf O O O Hf O O O O O O Hf O Hf O O O Hf O O Hf O O Hf O Zr O O O O O O Zr O Ca Zr O Zr O O Ca O O Ca Ca", "tags": "11101001101000111110100100000011100101010110010010110101001111001000111022211212212212111122111211121212112121212212112221222121211121221212122111111111111111111111", "positions_angstrom": [[2.733, 5.742, 10.021], [6.532, 1.231, 11.632], [4.625, 0.39, 9.96], [3.048, 6.274, 8.552], [5.144, 5.322, 9.741], [3.704, 4.766, 6.087], [3.866, 1.414, 7.597], [5.002, 1.54, 11.191], [9.303, 5.731, 13.914], [5.513, 8.206, 5.472], [4.334, 2.008, 17.773], [8.765, 9.824, 6.405], [5.03, 0.634, 8.414], [2.208, 0.648, 5.648], [9.658, 0.54, 13.778], [4.919, 7.402, 12.526], [5.543, 6.774, 9.114], [9.382, 5.702, 11.421], [8.526, 1.58, 9.926], [8.962, 6.721, 6.596], [3.627, 4.67, 12.089], [8.94, 5.704, 7.876], [10.147, 10.12, 5.56], [4.189, 7.568, 14.006], [7.987, 1.631, 8.391], [7.657, 6.452, 5.625], [0.04, 3.918, 9.033], [5.44, 9.821, 7.522], [5.764, 9.775, 5.915], [8.961, 4.293, 8.672], [6.9, 9.116, 17.774], [6.425, 7.103, 11.922], [0.975, 1.574, 8.955], [3.611, 1.467, 5.997], [2.461, 5.691, 5.484], [2.568, 5.168, 13.175], [8.666, 0.412, 7.594], [8.084, 1.71, 11.482], [1.766, 6.825, 7.73], [1.297, 0.056, 9.055], [6.324, 6.992, 7.669], [7.871, 4.458, 9.836], [3.8, 4.406, 10.442], [6.371, 1.542, 8.464], [6.106, 6.777, 6.064], [0.613, 2.665, 11.388], [8.414, 3.063, 7.742], [5.112, 5.533, 5.661], [1.792, 9.777, 10.281], [1.471, 6.856, 6.122], [6.3, 7.57, 10.343], [7.39, 7.997, 12.834], [4.819, 0.511, 5.32], [4.05, 0.912, 12.347], [8.879, 8.308, 7.001], [4.862, 3.039, 10.701], [3.632, 4.993, 7.707], [3.628, 3.132, 5.674], [3.156, 6.338, 14.155], [8.191, 3.237, 12.066], [10.234, 6.271, 12.669], [6.837, 5.542, 12.049], [1.202, 9.896, 6.067], [1.726, 8.403, 5.587], [8.079, 4.714, 11.408], [1.096, 9.805, 7.671], [4.09, 7.516, 8.75], [7.354, 10.024, 5.588], [8.93, 0.641, 12.333], [2.632, 3.339, 9.833], [1.053, 2.978, 9.911], [10.402, 6.494, 5.854], [4.013, 9.16, 23.039], [9.27, 9.155, 23.051], [5.16, 0.407, 23.473], [3.053, 9.062, 19.097], [6.812, 3.912, 19.803], [0.233, 2.155, 21.654], [9.594, 9.285, 17.819], [5.485, 5.659, 21.654], [5.156, 3.91, 23.468], [5.13, 7.698, 15.297], [4.009, 5.656, 23.038], [8.015, 2.155, 21.468], [5.593, 0.373, 18.035], [1.351, 0.407, 21.936], [4.088, 7.184, 18.7], [2.454, 3.246, 15.967], [1.474, 5.67, 17.949], [7.934, 5.698, 19.361], [0.236, 9.157, 21.656], [8.011, 5.658, 21.467], [1.578, 9.185, 17.7], [4.056, 4.297, 16.52], [6.876, 7.435, 19.838], [1.345, 7.406, 21.932], [5.472, 3.832, 17.859], [3.02, 2.101, 19.329], [4.108, 0.289, 19.535], [2.719, 0.412, 23.411], [0.28, 3.967, 18.221], [10.413, 7.401, 23.466], [2.873, 5.709, 19.373], [5.155, 7.407, 23.469], [1.695, 7.483, 19.769], [6.3, 0.743, 15.948], [7.974, 0.407, 23.429], [8.204, 9.099, 19.365], [4.01, 2.156, 23.041], [3.343, 8.936, 13.777], [2.758, 5.653, 21.449], [6.377, 5.695, 17.917], [1.347, 3.905, 21.934], [2.764, 9.168, 21.451], [9.424, 1.894, 17.624], [5.491, 9.16, 21.659], [8.201, 2.147, 19.431], [9.326, 3.818, 19.579], [2.716, 3.908, 23.407], [9.267, 2.152, 23.05], [0.23, 5.654, 21.65], [4.093, 4.041, 19.313], [7.97, 7.408, 23.424], [6.601, 3.908, 21.95], [10.412, 3.904, 23.468], [4.381, 9.326, 17.454], [2.763, 2.155, 21.45], [9.406, 0.424, 19.725], [2.716, 7.409, 23.401], [6.84, 0.373, 19.75], [0.248, 0.375, 18.253], [7.695, 6.884, 15.87], [9.265, 5.653, 23.05], [9.353, 7.372, 19.448], [7.969, 3.906, 23.424], [8.019, 9.165, 21.468], [0.209, 7.468, 17.916], [10.417, 0.404, 23.471], [1.62, 3.866, 19.818], [6.605, 0.408, 21.953], [2.16, 3.931, 14.107], [5.49, 2.157, 21.66], [6.6, 7.408, 21.951], [6.841, 2.205, 17.932], [8.598, 7.925, 14.431], [10.262, 7.841, 13.068], [1.594, 2.267, 17.783], [1.613, 0.45, 19.734], [7.583, 3.822, 15.972], [2.918, 1.605, 15.154], [10.368, 7.311, 15.933], [5.722, 7.584, 17.243], [1.235, 5.768, 12.511], [3.6, 9.219, 11.355], [9.044, 5.207, 15.823], [9.36, 5.56, 17.814], [7.943, 1.893, 16.06], [9.26, 1.886, 14.588], [0.723, 0.251, 13.699], [1.995, 1.922, 12.908], [0.287, 4.02, 16.179], [9.019, 9.842, 14.725], [1.202, 8.787, 14.633], [4.543, 0.29, 14.595]]}, "run_times": ["melt and quench of 2 cells with the learned potential PET-MAD, 64 runs (164 atoms): 1,963 to 5,732 s each on 4 vCPUs (AMD EPYC, Intel Xeon).", "r²SCAN relaxation, 127 runs (164 atoms): 104 to 916 s each on 16 vCPUs (AMD EPYC, Intel Xeon).", "HSE06 single point, 4 runs (164 atoms): 477 to 692 s each on 16 vCPUs (AMD EPYC, Intel Xeon)."]}